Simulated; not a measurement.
{"formula": "Pu2TeI2", "space_group": "R-3m", "property": "magnetic ground state among collinear orders", "method": {"name": "r²SCAN+rVV10", "program": "dft", "known_error": "On compounds of Ce, Yb and the actinides in our tests, it told rightly whether a magnet has a net moment or is an antiferromagnet in 29 of 41, and gave moments to 30 of 43 that have no magnetic order."}, "notes": ["The moments are spins alone, and a site's is that within a sphere whose radius is about 0.4 of its atom's shortest bond.", "The values with spin–orbit coupling rest on a further run, with no atom moved and the spins started along c. All the others leave it out. A small change in an actinide's spin doesn't show that the coupling matters little.", "The polarisation is averaged over about 0.1 eV.", "A partly filled 5f shell has several states in r²SCAN, and a calculation can end in one that is up to 0.1 eV per atom above the lowest, with another gap and another ranking of the magnetic orders. In our tests, r²SCAN's volumes for metals with moments on plutonium ran from 6% too small to 10% too large.", "The moments on plutonium are the spins alone, without the orbital moment, which opposes the spin and is usually as large or larger. The real moments on plutonium, and their order, may be quite different, and in many such metals they vanish. With five 5f electrons plutonium's real moment is about 1 μB at most, and with six it is zero, so a larger spin here doesn't mean a larger real moment.", "Without a U, r²SCAN+rVV10 can turn an insulating oxide or halide with moments into a metal.", "r²SCAN+rVV10 can give a metal moments that are too large, or that the real one lacks, and can choose the wrong order."], "caution": "Some of these results are doubtful; see the notes after them.", "values": {"magnetic_order": "ferromagnetic", "kind_of_order_is_decided_in_this_method": false, "net_moment_μB_per_formula_unit": 11.94, "magnetisation_T": 0.76, "site_moments_μB": {"Pu": 5.41, "Te": -0.07, "I": -0.04}, "spin_polarisation_at_fermi_level_percent": 60, "with_spin_orbit": {"sizes_of_spin_moments_μB": {"Pu": 5.22}, "net_spin_moment_μB_per_formula_unit": 11.46}, "without_it_on_the_same_k_points": {"sizes_of_spin_moments_μB": {"Pu": 5.41}, "net_spin_moment_μB_per_formula_unit": 11.91}, "list_of_orders": [{"order": "parallel spins", "energy_meV_per_magnetic_atom": 0}, {"order": "spins opposed in none of the Pu–Pu pairs at 4.39 Å, none at 4.48 Å, none at 6.27 Å and all at 7.21 Å", "energy_meV_per_magnetic_atom": 0.8}, {"order": "spins opposed in none of the Pu–Pu pairs at 4.39 Å, all at 4.48 Å, all at 6.27 Å and none at 7.21 Å", "energy_meV_per_magnetic_atom": 36}, {"order": "spins opposed in none of the Pu–Pu pairs at 4.39 Å, all at 4.48 Å, all at 6.27 Å and all at 7.21 Å", "energy_meV_per_magnetic_atom": 36}]}, "structure": {"cell": {"a": 4.392, "c": 32.701}, "sites": [["Pu", "6c", 0, 0, 0.3898], ["Te", "3a", 0, 0, 0], ["I", "6c", 0, 0, 0.2175]], "relaxed_in": "r²SCAN+rVV10", "starting_structure": "a calculated one, made by putting other elements into a structure from the Materials Project or the Crystallography Open Database and relaxing it with the learned potential PET-OMat"}, "ground_state": {"method": "r²SCAN+rVV10", "program": "dft", "energy_above_hull_meV_per_atom": 0}, "notes_on_the_results": {"notes": ["By their coarse meshes of k-points, the list's energies can be several meV off.", "The magnetic order is undecided, since the lowest states are too close to rank with confidence. One of them has opposed spins and no net moment, and the values are for another. The pairs that Te bridges at over 140° are Pu–Te–Pu at 6.27 Å (180°).", "This is the lowest state found from 14 collinear starts. The list's distances and energies, per Pu, are from rougher runs with fewer k-points, on the structure relaxed from parallel spins. With the full k-points, and relaxed only where that promised a gain, the best other state lies 0.8 meV per Pu higher. The list leaves out further states, from +75 up.", "It isn't a half-metal: the minority spin has a gap of 2.73 eV, but the Fermi level lies 0.06 eV above it. DFT can miss strong correlation in the 5f bands of plutonium, so the real states at the Fermi level may be quite different.", "Spin–orbit coupling takes the ground state's density of states at the Fermi level from 0.44 to 1.52 per eV per atom. So large a change may come from a sharp peak, and is then unreliable."]}}